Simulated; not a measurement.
{"formula": "MgTiFe4", "space_group": "F-43m", "property": "magnetic moments under pressure", "method": {"name": "r²SCAN, from cells of slightly less and more volume with the shape and atoms relaxed, at 0 K", "program": "dft", "known_error": "In our tests of r²SCAN on three strongly magnetic metals, the net moment's fall with pressure was within 12% of the measured one in two of them, but three times too small in YFe₂, and in 29 crystals whose d ln m/d ln V was 1 or more, another meta-GGA found no magnetic order in half, and typically differed by a factor of two in the rest."}, "notes": ["The remaining notes are on the crystal's structure and ground state.", "r²SCAN puts the magnetic metals Cr, Fe and Co too low in energy beside many of their compounds, so one that has been made can seem unstable, most of all where that element is among its competing phases.", "r²SCAN can give a metal moments that are too large, or that the real one lacks, and can choose the wrong order."], "structure": {"cell": {"a": 6.88}, "sites": [["Mg", "4a", 0, 0, 0], ["Ti", "4c", 0.25, 0.25, 0.25], ["Fe", "16e", 0.6247, 0.6247, 0.6247]], "relaxed_in": "r²SCAN", "starting_structure": "a calculated one from the Alexandria database"}, "values": {"log_moment_slope_with_log_volume": 1.19, "hydrostatic_bulk_modulus_GPa": 107}, "ground_state": {"method": "r²SCAN", "program": "dft", "energy_above_hull_meV_per_atom": 84, "magnetic_order": "ferrimagnetic"}, "notes_on_the_results": {"notes": ["With 2% less and more volume (steps of 0.02 in ln V), and the shape and atoms relaxed, in the same magnetic order, the pressure changes by +2.09 and −2.20 GPa, which is a bulk modulus of 107 GPa.", "The integral of the spin density's size, which is 2.12 μB per atom, changes by −2.68% when squeezed and by +2.08% when stretched, so d ln m/d ln V is 1.19. The net moment changes by −0.192 and +0.123 μB per formula unit."]}, "run_times": {"this_property": ["r²SCAN relaxation in a fixed cell, 3 runs (6 atoms, 10×10×10 k-mesh, spin-polarised, 3 steps): 6 to 17 s each on 16 vCPUs, summing to 30 s."]}}